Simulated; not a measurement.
{"material": "amorphous Si₇₃C₂₇ at 2.199 g/cm³", "family": "covalent amorphous films", "design": {"base": "Si", "second": "C", "second_percent": 27, "third": null, "third_percent": 0, "fourth": null, "fourth_percent": 0, "packing": 90}, "nominal_atomic_percent": {"C": 27.0, "Si": 73.0}, "method": "One cell of this glass, which learned potentials quenched from the melt and DFT then relaxed. One cell's values scatter about the glass's. Springs hindered gas molecules from forming while it was hot, and where there is Si they also hinder any O from bonding to C or H. The density is an input. So fast a quench leaves far more dangling bonds than a real film has, and the composition may really crystallise or unmix. VASP then calculated the cells in r²SCAN+rVV10 at one k-point, without spin. A learned potential proposes how the ions follow a strain or a field, and directions in which it slides are pinned. That can leave one cell's modulus a fifth too high. The moduli are Voigt's averages, an upper bound. Neighbours are counted within 0.4 Å of the sum of their covalent radii but not across four-membered rings, and their means are over the atoms other than hydrogen. The mean bond length averages each kind of bond's median, and leaves out bonds to hydrogen. The formation energy is from the elements' crystals and molecules, with no correction. The electrons' responses are plain r²SCAN's. The spectrum is of independent electrons on a finer mesh, with the empty bands raised by HSE06's shift. The index is at 633 nm, from ε∞ in a finite field, with that spectrum's dispersion.", "check_against_measurements": {"summary": "Against measurements on deposited films, at their measured densities, this method's mean error, and its root-mean-square error in a change, were: Young's modulus 15% high and 31% (9 cases, and 4 with no value); index 31% high and 76% (10 cases, and 7 with no value); dielectric constant κ 4% low and 23% (13 cases, and 1 with no value). Over amorphous materials of all sorts, they were 1% high and 2% for 50 bond lengths, and 1% high and 13% for 53 coordination numbers. The index did no better than predicting no change. No formation energy or thermal conductivity was compared.", "properties": {"Young's modulus": {"bar": "missed, with an error in a change of 31%, against a bar of 22% and 143% for predicting no change", "least_change_taken_as_resolved": "37%"}, "dielectric constant κ": {"bar": "missed, with an error in a change of 23%, against a bar of 15% and 40% for predicting no change", "least_change_taken_as_resolved": "27%"}, "mean bond length": {"bar": "missed, with an error in a change of 2.7% among films, against a bar of 2% and 22% for predicting no change", "least_change_taken_as_resolved": "4%"}, "mean coordination number": {"bar": "missed, with an error in a change of 13% (15% among films), against a bar of 10% and 69% for predicting no change", "least_change_taken_as_resolved": "17%"}}, "failed": {"refractive index": "an error in a change of 76%, against a bar of 3.5% and 18% for predicting no change"}}, "atoms_in_the_cell": {"C": 27, "Si": 73}, "density_g_per_cm3": 2.199, "youngs_modulus_gpa": 118.673, "mean_coordination": 3.88, "mean_bond_length_angstrom": 2.141, "formation_energy_ev_per_atom": 0.341, "pressure_gpa": -5.381, "bulk_modulus_gpa": 63.003, "shear_modulus_gpa": 50.028, "hse06_gap_between_levels_at_gamma_ev": 0.286, "failures": ["It gave no response to a field. Its gap in r²SCAN is under 0.25 eV, which is too narrow for a finite field."], "structure_from_the_learned_potential": {"cubic_cell_side_angstrom": 12.149, "positions_angstrom": {"C": [[2.743, 5.482, 11.965], [1.828, 9.252, 7.203], [4.149, 4.508, 4.917], [0.225, 1.274, 2.76], [4.532, 0.382, 10.676], [6.562, 9.963, 11.449], [4.992, 9.166, 2.134], [3.189, 9.142, 4.805], [3.105, 6.136, 9.22], [3.152, 3.02, 10.17], [2.439, 10.984, 11.791], [4.378, 1.7, 3.404], [4.984, 2.746, 0.78], [5.848, 7.611, 4.723], [2.754, 11.255, 2.774], [4.957, 7.377, 11.509], [2.279, 3.983, 2.473], [5.354, 11.08, 4.469], [5.59, 4.62, 10.425], [4.203, 6.366, 2.413], [5.329, 11.938, 1.322], [2.762, 0.052, 5.763], [1.973, 6.302, 4.77], [6.806, 5.231, 6.429], [0.468, 10.659, 4.694], [2.612, 1.43, 0.837], [7.001, 7.415, 1.582]], "Si": [[6.644, 11.877, 5.675], [10.688, 1.464, 3.872], [4.27, 6.09, 0.655], [8.612, 7.632, 2.596], [0.469, 6.905, 3.8], [11.497, 11.962, 5.538], [12.016, 6.654, 10.484], [10.017, 9.553, 2.635], [7.104, 2.04, 5.317], [1.756, 7.158, 11.834], [0.884, 11.503, 3.039], [2.544, 7.757, 5.918], [5.761, 4.324, 0.173], [3.592, 6.237, 7.416], [12.013, 9.959, 1.505], [2.476, 4.836, 5.933], [1.308, 3.059, 9.784], [9.692, 5.646, 1.751], [0.898, 3.139, 5.688], [8.28, 11.05, 3.165], [11.879, 11.213, 9.608], [6.312, 6.392, 10.548], [3.766, 0.015, 4.101], [10.305, 10.26, 6.697], [3.195, 9.381, 2.86], [8.159, 6.393, 6.806], [4.991, 9.298, 5.299], [2.075, 10.406, 5.691], [1.225, 0.962, 6.478], [3.908, 2.732, 8.455], [9.729, 4.584, 7.384], [0.823, 3.07, 3.335], [11.269, 4.868, 3.413], [4.027, 1.041, 6.784], [11.463, 9.122, 4.556], [3.649, 4.804, 10.408], [4.832, 2.7, 4.941], [5.326, 5.878, 5.689], [0.62, 11.204, 11.839], [5.339, 9.42, 7.697], [3.402, 7.734, 10.293], [1.373, 8.145, 1.878], [0.698, 1.259, 0.859], [7.511, 3.698, 7.11], [6.089, 3.3, 9.075], [5.88, 8.635, 0.458], [10.761, 3.643, 5.361], [1.277, 5.435, 8.967], [1.214, 0.787, 8.872], [1.536, 4.54, 0.819], [9.773, 10.151, 9.131], [7.601, 9.553, 10.031], [8.292, 10.189, 5.386], [11.423, 5.295, 0.179], [3.014, 11.506, 10.133], [5.757, 11.79, 7.803], [5.763, 1.477, 2.019], [3.296, 11.822, 1.074], [5.936, 10.701, 2.656], [7.738, 7.876, 4.94], [5.524, 7.502, 2.857], [3.798, 1.897, 11.576], [7.517, 5.867, 0.601], [3.202, 5.35, 3.497], [5.903, 11.639, 11.712], [8.188, 1.304, 3.283], [0.015, 3.143, 11.772], [3.463, 2.6, 2.005], [0.173, 9.373, 8.061], [3.179, 9.506, 8.669], [7.009, 7.738, 8.652], [10.721, 7.898, 8.924], [6.097, 0.941, 9.751]]}}, "structure_relaxed_by_dft": {"cubic_cell_side_angstrom": 12.149, "positions_angstrom": {"C": [[2.753, 5.519, 11.966], [1.786, 9.194, 7.184], [4.204, 4.506, 4.955], [0.237, 1.274, 2.719], [4.258, 0.704, 10.285], [6.848, 9.844, 11.655], [5.009, 9.146, 2.169], [3.195, 9.139, 4.801], [3.115, 6.192, 9.204], [3.047, 3.122, 10.222], [2.496, 10.976, 11.747], [4.385, 1.68, 3.404], [4.957, 2.729, 0.776], [5.881, 7.593, 4.77], [2.781, 11.25, 2.753], [4.958, 7.406, 11.538], [2.298, 3.988, 2.487], [5.367, 11.073, 4.496], [5.575, 4.599, 10.444], [4.206, 6.371, 2.438], [5.354, 11.913, 1.293], [2.764, 0.048, 5.787], [1.98, 6.3, 4.764], [7.101, 5.157, 6.378], [0.479, 10.668, 4.674], [2.596, 1.427, 0.843], [7.014, 7.357, 1.651]], "Si": [[6.668, 11.836, 5.717], [10.685, 1.442, 3.789], [4.279, 6.094, 0.676], [8.644, 7.636, 2.628], [0.492, 6.887, 3.759], [11.491, 12.0, 5.491], [11.981, 6.781, 10.475], [10.014, 9.585, 2.573], [7.08, 1.982, 5.331], [1.761, 7.21, 11.815], [0.908, 11.51, 3.012], [2.574, 7.736, 5.902], [5.751, 4.301, 0.188], [3.706, 6.236, 7.411], [12.019, 9.984, 1.465], [2.496, 4.863, 5.952], [1.219, 3.107, 9.786], [9.706, 5.68, 1.715], [0.888, 3.172, 5.689], [8.285, 11.07, 3.141], [11.891, 11.216, 9.576], [6.304, 6.371, 10.612], [3.774, 12.147, 4.104], [10.278, 10.367, 6.709], [3.207, 9.383, 2.863], [8.163, 6.667, 6.977], [4.994, 9.285, 5.306], [2.078, 10.39, 5.697], [1.196, 0.986, 6.44], [3.965, 2.064, 8.948], [9.09, 4.59, 6.597], [0.832, 3.076, 3.316], [11.288, 4.879, 3.305], [4.036, 1.077, 6.798], [11.531, 9.113, 4.411], [3.649, 4.847, 10.393], [4.841, 2.676, 4.956], [5.475, 5.832, 5.752], [0.667, 11.207, 11.798], [5.264, 9.458, 7.707], [3.41, 7.801, 10.319], [1.387, 8.172, 1.866], [0.696, 1.287, 0.823], [7.263, 3.477, 7.244], [6.086, 3.139, 9.274], [5.926, 8.563, 0.546], [10.743, 3.584, 5.14], [1.275, 5.526, 9.062], [1.102, 0.856, 8.824], [1.542, 4.577, 0.832], [9.78, 10.187, 9.141], [7.722, 9.504, 10.094], [8.314, 10.192, 5.354], [11.45, 5.417, 0.173], [2.919, 11.545, 10.057], [5.784, 11.802, 7.836], [5.755, 1.475, 1.999], [3.319, 11.818, 1.043], [5.949, 10.677, 2.688], [7.772, 7.908, 4.966], [5.537, 7.483, 2.914], [3.703, 1.984, 11.6], [7.509, 5.821, 0.631], [3.242, 5.338, 3.524], [6.366, 11.531, 11.905], [8.193, 1.334, 3.248], [12.145, 3.215, 11.788], [3.451, 2.591, 2.021], [0.077, 9.378, 7.962], [3.104, 9.521, 8.656], [6.873, 7.795, 8.719], [10.607, 7.886, 8.832], [6.123, 0.78, 9.958]]}}, "run_times": ["melt and quenches on learned NEPs in LAMMPS, and an anneal on PET-MAD-S 1.6, 6 runs (100 atoms): 2,078 to 3,141 s each on 4 vCPUs (Intel Xeon).", "r²SCAN+rVV10 relaxation in VASP, 6 runs (100 atoms): 343 to 1,399 s each on 16 vCPUs (AMD EPYC, Intel Xeon).", "r²SCAN response to a field in VASP, with no result, 2 runs: 51 to 95 s each on 16 vCPUs (AMD EPYC, Intel Xeon).", "r²SCAN+rVV10 elastic constants in VASP, 6 runs (100 atoms): 679 to 1,613 s each on 16 vCPUs (AMD EPYC, Intel Xeon).", "HSE06 levels in VASP, 4 runs (100 atoms): 94 to 148 s each on 16 vCPUs (AMD EPYC, Intel Xeon).", "r²SCAN optical spectrum in VASP, 4 runs (100 atoms): 317 to 697 s each on 16 vCPUs (AMD EPYC, Intel Xeon).", "r²SCAN response to a field in VASP, 2 runs (100 atoms): 1,521 to 2,594 s each on 16 vCPUs (AMD EPYC).", "r²SCAN+rVV10 force constants in VASP, 2 runs (100 atoms): 415 to 489 s each on 16 vCPUs (AMD EPYC, Intel Xeon)."]}